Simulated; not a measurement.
{"formula": "RbLaTa2O7", "space_group": "P4/mmm", "property": "large polarons", "method": {"name": "r²SCAN, by Fröhlich's model and Feynman's solution of it, from the band masses, the Born charges and the vibrations at Γ", "program": "dft", "known_error": "In our tests on six simple semiconductors and halides, the electrons' coupling lay within 20% of the value that follows from measurements in five (listed by Devreese, arXiv:cond-mat/0004497) and was half of it in CuCl (whose measured phonon we took from memory), and holes, edges of d or f bands and compounds of Pb, Bi or Po weren't tested."}, "notes": ["Spin–orbit coupling is left out. Where an edge is made of the levels of Ta, other than s levels, it can change that carrier's mass severalfold, and the other values change with the mass.", "Masses are in electron masses, at the polar phonons' energy from each band edge, and α is the Fröhlich coupling. The model leaves out short-range forces, which can trap a carrier whatever its α.", "Here k is in the reciprocal vectors of the cell that is given.", "The remaining notes are on the crystal's structure and ground state.", "The gap in r²SCAN is typically 20 to 30% too narrow, by our tests."], "values": {"electron_frohlich_coupling": null, "electron_polaron_binding_meV": null, "electron_polaron_mass_m_e": null, "hole_frohlich_coupling": 7.77, "hole_polaron_binding_meV": null, "hole_polaron_mass_m_e": null, "mean_longitudinal_polar_phonon_meV": 54}, "structure": {"cell": {"a": 3.876, "c": 11.238}, "sites": [["Rb", "1a", 0, 0, 0], ["La", "1b", 0, 0, 0.5], ["Ta", "2h", 0.5, 0.5, 0.2961], ["O", "1d", 0.5, 0.5, 0.5], ["O", "2h", 0.5, 0.5, 0.1375], ["O", "4i", 0, 0.5, 0.3345]], "relaxed_in": "r²SCAN", "starting_structure": "a calculated one from the Materials Project"}, "ground_state": {"method": "r²SCAN", "program": "dft", "energy_above_hull_meV_per_atom": 14, "magnetic_order": "none"}, "notes_on_the_results": {"notes": ["ε∞ is 3.84 and ε₀ is 39.3, and 1/ε∞ − 1/ε₀, as a mean over directions, is 0.231. The longitudinal polar modes that screen most lie between 12 and 109 meV. One mean stands for them only roughly.", "Electrons, at Γ: the conductivity mass is 0.61, and α uses ⟨√m⟩² = 0.80. Summed over the polar modes, α is 3.61, and with a mean phonon of 50 meV the length √(ħ/2mω) is 9.7 Å. The polaron is bound by 191 meV, and its mass is 2.8. With the band's anisotropy, the coupling is taken to add to the polaron's mass as α = 5.30 would in a round band. By direction and band, the masses run from about 0.37 to 11 or more, so one mass stands for them only roughly. None of these numbers for the electrons counts as a value, since in r²SCAN another valley at Z, or a flat stretch of the band, lies within 0.05 eV of their edge, and the model leaves that out.", "Holes, at M: the conductivity mass is 4.4, and α uses ⟨√m⟩² = 3.7, over 2 bands. Summed over the polar modes, α is 7.77, and with a mean phonon of 50 meV the length √(ħ/2mω) is 4.5 Å. The polaron is bound by 468 meV, and its mass is 980. With the band's anisotropy, the coupling is taken to add to the polaron's mass as α = 11.44 would in a round band. The bands' mixing, which is left out, would make the polaron heavier. By direction and band, the masses run from about 0.59 to 200 or more, so one mass stands for them only roughly. The polaron's binding and mass count as no value, since so strongly coupled a carrier may well trap itself and hop, which a large polaron's model doesn't describe. Another valley at a point near k = (0.19, 0.19, 0), 0.07 eV further from the gap, is left out."]}, "run_times": {"this_property": ["r²SCAN DFPT Γ-point phonons, permittivity and Born charges with their ground state (11 atoms, 100 k-points, further k-points of its own for the field's response): 32 s on 16 vCPUs (Intel Xeon).", "r²SCAN single point with band energies, 7 runs (11 atoms, 50 k-points): from 10 s (bands at 9 k-points) to 21 s (bands at 49 k-points) on 4 vCPUs (Intel Xeon), summing to 89 s.", "Together these used 14 vCPU-minutes."]}}